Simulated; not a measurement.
{"formula": "KBaY(BO3)2", "space_group": "R3m", "property": "orbital make-up of the electronic states", "method": {"name": "r²SCAN, with Löwdin's projections of the states", "program": "our DFT code", "known_error": "In our tests on 61 crystals, our DFT code and VASP agreed within 0.05 eV on a centre and 1 point on a share nine times in ten, but another choice of orbitals often changes a share by 10 to 60% of itself, and typically moves a centre by 0.1 eV, or by 0.3 for an early metal's d and 0.7 for a metal's p."}, "notes": ["Our DFT code projects the states on free atoms' orbitals, made orthogonal by Löwdin's method, and our own script averages over energy, so counts and shares are approximate.", "A shell's centre is the mean energy of the middle 80% of its filled states, over all its element's atoms, and its marks are the means around their 10% and 90% points. Its count includes its share of the bonds, so a formally empty shell has one too.", "What a shell has below the lowest energy that is counted, as in the 2s bands of N, O and F, is left out, so its count can be short.", "Energies are from the valence-band top, and states are counted down to −12 eV, or −17 for K 3p and Ba 5p. A shell may have gaps between its marks, so its centre is a mean and needn't be a level. Weight in a distant band can pull a mark far out, and the centre too.", "The shares of the highest filled and the lowest empty state are means over any states that are degenerate with them. Those within 0.3 eV can differ, since a flatter band nearby can outweigh that state.", "The empty d shell of Ba is projected on for the shares, and not for the counts.", "The d shells of Ba and Y are wide enough to take in part of the neighbours' states, so their weight in the filled states can be too high.", "These states are calculated without spin–orbit coupling, which would split Ba 5p.", "The remaining notes are on the crystal's structure and ground state.", "The gap in r²SCAN is typically 20 to 30% too narrow, by our tests."], "caution": "Some of these results are doubtful; see the notes after them.", "values": {"filled_shells": {"K 3p": {"electrons_per_atom": 6.0, "centre_eV": -12.22, "lower_mark_eV": -12.3, "upper_mark_eV": -12.0}, "Ba 5p": {"electrons_per_atom": 5.9, "centre_eV": -11.19, "lower_mark_eV": -11.4, "upper_mark_eV": -10.3}, "Y 4d": {"electrons_per_atom": 1.2, "centre_eV": -3.45, "lower_mark_eV": -6.1, "upper_mark_eV": -1.4}, "B 2p": {"electrons_per_atom": 1.0, "centre_eV": -4.38, "lower_mark_eV": -5.1, "upper_mark_eV": -3.4}, "O 2p": {"electrons_per_atom": 5.0, "centre_eV": -2.72, "lower_mark_eV": -5.5, "upper_mark_eV": -1.0}}, "shares_within_0.3_eV_of_the_valence_band_top_percent": {"O 2p": 98, "Y 4d": 1, "the rest": 1}, "shares_within_0.3_eV_of_the_conduction_band_bottom_percent": {"Y 4d": 17, "Ba 5d": 4, "O 2p": 3, "the rest": 75}, "shares_of_the_highest_filled_state_percent": {"O 2p": 99, "the rest": 1}, "shares_of_the_lowest_empty_state_percent": {"Y 4d": 14, "O 2p": 1, "Ba 5d": 1, "the rest": 83}}, "structure": {"cell": {"a": 5.437, "c": 17.707}, "sites": [["K", "3a", 0, 0, 0], ["Ba", "3a", 0, 0, 0.4289], ["Y", "3a", 0, 0, 0.2218], ["B", "3a", 0, 0, 0.634], ["B", "3a", 0, 0, 0.8092], ["O", "9b", 0.1465, 0.8535, 0.8087], ["O", "9b", 0.1865, 0.8135, 0.3002]], "relaxed_in": "r²SCAN", "starting_structure": "a calculated one from the Materials Project"}, "ground_state": {"method": "r²SCAN", "program": "our DFT code", "energy_above_hull_meV_per_atom": 0, "magnetic_order": "none"}, "notes_on_the_results": {"notes": ["The highest energy at which K 3p holds most of the states is −12.10 eV, and the next band begins 0.70 eV above that. The highest energy at which Ba 5p holds most of the states is −10.95 eV, and the next band begins 4.35 eV above that.", "The rest of the states lies in shells that aren't named, such as most elements' outer s, or in no orbital, as between the atoms. At the conduction-band bottom it is so large that the named shells are a poor description. Most metals' empty p shells aren't projected on, so their neighbours' counts and shares take in part of that weight."]}, "run_times": {"this_property": ["Our DFT code, r²SCAN single point with density of states, 2 runs (11 atoms, 6×6×6 k-mesh, 12×12×12 k-mesh for the density of states): 22 to 28 s each on 16 vCPUs (Intel Xeon).", "Of these, the runs added for the analysis of the shells (methods run: r²SCAN) used 7.5 vCPU-minutes.", "Of these, the runs added for the analysis of the band edges (methods run: r²SCAN) used 5.9 vCPU-minutes.", "A calculation may also rest on runs that weren't added for it."]}}